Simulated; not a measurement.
{"formula": "Hf4ZnC2As", "space_group": "P-6m2", "property": "electric field gradients and quadrupole couplings", "method": {"name": "r²SCAN", "program": "dft", "known_error": "In our tests on 74 crystals, 83 quadrupole couplings of various elements lay typically 10% from the measured ones, and within 25% four times in five, though small ones can be far off."}, "notes": ["The gradients are for atoms at rest. Vzz is the tensor's principal value of largest size. A coupling is the size of eQVzz/h, for the isotope's tabulated quadrupole moment Q (Stone, IAEA, INDC(NDS)-0833, 2021). A site's number counts its element's sites in the structure's order.", "Spin–orbit coupling is left out, which can move the gradients at and beside Hf. In our tests it moved some heavy elements' by next to nothing, and Bi's in Bi₂Se₃ by over half."], "caution": "Some of these results are doubtful; see the notes after them.", "structure": {"cell": {"a": 3.347, "c": 13.235}, "sites": [["Hf", "2g", 0, 0, 0.3554], ["Hf", "2h", "1/3", "2/3", 0.1673], ["Zn", "1a", 0, 0, 0], ["C", "2i", "2/3", "1/3", 0.2616], ["As", "1d", "1/3", "2/3", 0.5]], "relaxed_in": "r²SCAN", "starting_structure": "a calculated one from the Open Quantum Materials Database"}, "values": {"sites": {"Hf1": {"Vzz_1e21_V_per_m2": 0.02}, "Hf2": {"Vzz_1e21_V_per_m2": 8.31, "asymmetry": 0.0, "isotope": "177Hf", "quadrupole_coupling_size_MHz": 677, "highest_NQR_line_MHz": 145}, "Zn": {"Vzz_1e21_V_per_m2": -12.0, "asymmetry": 0.0, "isotope": "67Zn", "quadrupole_coupling_size_MHz": 35.5, "highest_NQR_line_MHz": 10.7}, "C": {"Vzz_1e21_V_per_m2": 0.12, "asymmetry": 0.0}, "As": {"Vzz_1e21_V_per_m2": -3.51, "asymmetry": 0.0, "Vzz_axis": "along c", "isotope": "75As", "quadrupole_coupling_size_MHz": 26.4, "highest_NQR_line_MHz": 13.2}}}, "ground_state": {"method": "r²SCAN", "program": "dft", "energy_above_hull_meV_per_atom": 99, "magnetic_order": "none"}, "notes_on_the_results": {"notes": ["By Löwdin's projections, As's p orbital along the axis of Vzz holds 1.33 electrons, and the two across it 1.24 each on average. These counts move charge from anions to cations, so they compare only between sites with like neighbours, and to about 0.03 electron. In our tests an imbalance of under 0.2 electron followed the gradient poorly.", "At Hf1, Hf2, Zn and C, a coarser mesh of k-points may change the gradient by up to a quarter, or by 0.04 × 10²¹ V/m² where it is small.", "At Hf1 the asymmetry comes out as 0.00, and 177Hf's coupling and highest NQR line as 1.67 and 0.359 MHz. Only Vzz is given as a value, and it shows only that the gradient is near zero, since in a metal so small a one may be mostly the k-mesh's noise."]}, "run_times": {"this_property": ["r²SCAN single point with electric field gradients (8 atoms, 4,032 k-points): 28 s on 16 vCPUs (AMD EPYC).", "r²SCAN single point with electric field gradients (8 atoms, 1,805 k-points): 67 s on 4 vCPUs (AMD EPYC).", "r²SCAN single point (8 atoms, 900 k-points): 65 s on 4 vCPUs (AMD EPYC).", "Together these used 16 vCPU-minutes."]}}